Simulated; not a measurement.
{"formula": "CoRhPt2", "space_group": "P4mm", "property": "optical response and colour of a metal", "method": {"name": "r²SCAN", "program": "dft", "known_error": "In our tests on 21 metals, its reflectance near 633 nm missed the measured one by 4 percentage points in the median, but by 19 to 28 in copper, TiN and AuAl₂, and in an earlier test by 38 in VN."}, "notes": ["The spectrum is that of independent particles, without local fields or spin–orbit coupling. The free electrons' damping isn't calculated, but taken as 0.1 eV. The transitions between bands are smeared by 0.1 eV, and their lifetimes, which would smooth peaks and dips, are left out.", "A reflectance is a flat surface's at normal incidence, and the colour is that of its mirror reflection in daylight. They and ε are means over polarisations. The film is free-standing and has that mean ε, and the sunlight is AM1.5G. The sphere is far smaller than the wavelength, and a value for a range is a mean over photon energy.", "These are the figures of the magnetic order that is given, and can change much with that order. The plasma energy and colour can be far off if the moments are false.", "The lowest plasmon is taken as the first energy at which ε₁ rises through zero with an ε₂ under 2, or under 5 if that zero is sharp.", "The remaining notes are on the crystal's structure and ground state.", "r²SCAN puts the magnetic metals Cr, Fe and Co too low in energy beside many of their compounds, so one that has been made can seem unstable, most of all where that element is among its competing phases.", "The magnetic orders were compared without spin–orbit coupling, which is strong on Rh, and can change which is lowest.", "r²SCAN can give a metal moments that are too large, or that the real one lacks, and can choose the wrong order."], "structure": {"cell": {"a": 2.721, "c": 7.566}, "sites": [["Co", "1a", 0, 0, 0], ["Rh", "1b", 0.5, 0.5, 0.2234], ["Pt", "1a", 0, 0, 0.4881], ["Pt", "1b", 0.5, 0.5, 0.7645]], "relaxed_in": "r²SCAN", "starting_structure": "a calculated one from the Alexandria database"}, "values": {"unscreened_plasma_energy_of_free_electrons_eV": 7.06, "least_unscreened_plasma_energy_over_polarisations_eV": 5.81, "polarisation_of_plasmon_and_onset": "across c", "lowest_plasmon_eV": null, "interband_onset_eV": null, "reflectance_percent": {"450 nm": 68, "550 nm": 73, "633 nm": 76, "650 nm": 76}, "permittivity_at_633_nm": {"ε1": -22, "ε2": 26}, "interband_ε2": {"0.5 eV": 109, "0.75 eV": 75, "1 eV": 59, "1.25 eV": 49, "1.5 eV": 41, "2 eV": 24, "3 eV": 13, "5 eV": 5.2}, "plasmonic_quality_−ε1/ε2_at_633_nm": 0.87, "colour_CIELAB": {"L*": 89, "a*": 0, "b*": 4, "C*": 4}, "sunlight_absorbed_by_an_opaque_piece_percent": 24, "daylight_through_a_10_nm_film_percent": 17, "width_of_hyperbolic_range_eV": 0.0, "absorption_of_a_small_sphere_in_water_um2_per_um3": {"400 to 700 nm": 12, "700 to 1350 nm": 2.3}, "mean_interband_ε2_from_800_to_2500_nm": 63}, "ground_state": {"method": "r²SCAN", "program": "dft", "energy_above_hull_meV_per_atom": 52, "magnetic_order": "ferromagnetic"}, "notes_on_the_results": {"notes": ["The free electrons' plasma energy is 7.06 eV (7.6 across c and 5.8 along c). The plasmon is given for light polarised across c, where the crystal conducts best. That polarisation's ε₁ first rises through zero at 7.25 eV, but with an ε₂ of 3.8 that is too damped to count as a plasmon. With such a loss a zero counts only if its width is under a fifth of its energy, and this one's width is more than that energy. That polarisation has no plasmon up to 24 eV.", "For light polarised across c, the ε₂ of the transitions between bands is already over 1 at 0.3 eV, the lowest energy that is looked at, so no onset is given.", "At 633 nm, depending on the polarisation, it reflects 77% across c and 74% along c, a contrast of 3 points.", "The absorption of a small sphere of it in water has no strong, clear peak between 0.5 and 5 eV, but rises to 102 μm² per μm³ by 5 eV. The sphere's plasmon needs ε₁ near −3.5 and a small ε₂.", "From 7.10 eV to 7.24 eV, ε₁ is negative for one polarisation and positive for another, and that is the widest of several such stretches. But to count as hyperbolic it has to be larger in size than ε₂ in both, and no such range is 0.05 eV wide. Within that stretch it comes nearest at 7.18 eV, where ε is −0.08 + 3.7i across c and 0.09 + 3.9i along c."]}, "run_times": {"this_property": ["r²SCAN single point with independent-particle optics (4 atoms, 3,468 k-points, 1,734-point k-mesh for the optics, 78 bands, k·p interpolation between the k-points, spin-polarised): 3.2 min on 4 vCPUs (Intel Xeon)."]}}